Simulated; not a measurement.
{"material": "Hf₃Rh₅ on GaN(0001)", "family": "contacts to nitride semiconductors", "design": {"semiconductor": "GaN", "face": "(0001)", "contact": "Hf3Rh5"}, "name": "Hf₃Rh₅ on GaN(0001)", "semiconductor": "GaN", "semiconductor_face": "(0001)", "contact": "Hf3Rh5", "contact_structure": "relaxed from COD 1523697", "contact_space_group": "Pbam", "spin": "none, so any magnetic order is left out", "terminating_element": null, "segregated_element": null, "method": "Periodic cells of alternating semiconductor and contact, each with two interfaces and its own orientation of the contact, which takes the strain. The learned potential PET-MAD chose each cell's endings and arrangement. Our DFT code then relaxed all but the semiconductor's middle in r²SCAN (PAW, 480 eV). A barrier joins r²SCAN's Fermi level to the bulk's HSE06 band edges through the electrostatic potential in that middle, with spin–orbit coupling in the valence edge. It is the named face's, and the interface energy is the mean of that face's and the opposite one's. The interface energy is against the bulk semiconductor and the strained contact, whose strain energy is the learned potential's, at the chemical potentials given, which are in the middle of any range that is left free, and against the pure element for any added atoms. That with no reservoir has each cell at the potentials that favour it least, of those that the two crystals allow. A relaxation has settled once its forces are under 0.12 eV/Å and the next step promises under 0.03 eV, or once they are under 0.35 eV/Å and two steps have gained under 0.03 eV.", "check_against_measurements": {"summary": "This method failed its comparison with measurements on such contacts. Against published electron barriers of 13 contacts on GaN and AlN, it was 1.16 eV off (root mean square), though studies of n-type and p-type layers differ by more than that among themselves. Within one study, the difference between two contacts was 1.00 eV off, which is worse than the 0.42 eV of predicting none. AlGaN₂, BN, most compounds and interface energies are unchecked. That comparison came before the search was made to favour stoichiometric faces, and a rerun of most of its cases was still worse than predicting none. The calculated gaps of GaN and AlN are 3.15 and 5.61 eV, against a measured 3.43 (Liu et al., MRS Proceedings) and 6.02 (Physical Review B 82, 075208, 2010). So these values are this method's, and aren't known to be a real contact's.", "properties": {}}, "notes": ["with one cell, the barrier is that of the arrangement found, and another search could give a different one", "on this polar face the barrier is rough, as the potential's slope in the semiconductor's middle is followed in a straight line to the face", "every interface is clean and at 0 K; the search lets the outer 3 to 4 Å of each crystal mix, which for a reactive metal can take up most or all of the contact, as that may be only 11 Å thick", "the search is short and can miss the lowest arrangement, and the barriers have no image lowering or band bending", "the k-mesh is shifted to leave out the zone's centre, so states at a band's very edge aren't sampled; a negative barrier means that the Fermi level lies in the band, and its size is rough", "VASP supplied the band edges' small steps from the k-mesh to the true extrema, and the spin–orbit shift", "in choosing the cells, any more or less N than a stoichiometric face has was priced at whichever end of the semiconductor's range of chemical potentials favours it least", "the search could add or remove outer atoms, so the element that meets the contact needn't be the one that usually ends this face"], "electron_barrier_eV": 0.64, "hole_barrier_eV": 2.51, "hse06_band_gap_eV": 3.15, "interface_energy_J_per_m2": 1.69, "interface_energy_with_no_reservoir_J_per_m2": 1.95, "values_are": "means over the cells", "cells_without_a_result": 0, "barrier_standard_error_eV": 0.27, "barrier_standard_error_is": "from the 0.27 eV by which such a contact's cells usually scatter", "chemical_potentials_against_the_elements_eV": {"Ga": -0.65, "N": -0.65, "Hf": -1.26, "Rh": -0.76}, "cells": [{"contact_face": "(010)", "contact_strains_percent": [-0.4, -1.0], "area_angstrom2": 70.4, "formula": "Ga72Hf21N72Rh32", "electron_barrier_eV": 0.64, "hole_barrier_eV": 2.51, "interface_energy_J_per_m2": 1.69, "rough_electron_barrier_at_the_opposite_face_eV": 0.91, "k_mesh": [6, 2, 1], "largest_force_eV_per_angstrom": 0.089, "relaxation_settled": true, "thickest_mixed_layer_angstrom": 0.0, "contact_atoms": 53, "contact_atoms_over_3.6_angstrom_from_the_semiconductors": 33, "structure_from_the_learned_potential": {"lattice_angstrom": [[0.0, 5.523, 0.0], [-12.754, 0.0, 0.0], [-4.107, -2.192, 36.107]], "species": ["Hf", "Hf", "Hf", "Rh", "Rh", "Rh", "Hf", "Rh", "Rh", "Rh", "Hf", "Hf", "Rh", "Rh", "Hf", "Hf", "Hf", "N", "N", "N", "N", "N", "N", "N", "N", "Ga", "Ga", "Ga", "Ga", "Ga", "Ga", "Ga", "Ga", "N", "N", "N", "N", "N", "N", "N", "N", "Ga", "Ga", "Ga", "Ga", "Ga", "Ga", "Ga", "Ga", "N", "N", "N", "N", "N", "N", "N", "N", "Ga", "Ga", "Ga", "Ga", "Ga", "Ga", "Ga", "Ga", "N", "N", "N", "N", "N", "N", "N", "N", "Ga", "Ga", "Ga", "Ga", "Ga", "Ga", "Ga", "Ga", "N", "N", "N", "N", "N", "N", "N", "N", "Ga", "Ga", "Ga", "Ga", "Ga", "Ga", "Ga", "Ga", "N", "N", "N", "N", "N", "N", "N", "N", "Ga", "Ga", "Ga", "Ga", "Ga", "Ga", "Ga", "Ga", "N", "N", "N", "N", "N", "N", "N", "N", "Ga", "Ga", "Ga", "Ga", "Ga", "Ga", "Ga", "Ga", "N", "Ga", "N", "N", "N", "N", "N", "Ga", "Ga", "N", "Ga", "Ga", "Ga", "N", "Ga", "Ga", "N", "Ga", "N", "N", "N", "N", "Ga", "N", "Ga", "Ga", "Ga", "Ga", "N", "N", "Ga", "Ga", "Rh", "Rh", "Rh", "Hf", "Hf", "Hf", "Rh", "Rh", "Rh", "Rh", "Rh", "Rh", "Hf", "Hf", "Hf", "Rh", "Rh", "Rh", "Hf", "Hf", "Hf", "Rh", "Rh", "Rh", "Rh", "Rh", "Rh", "Hf", "Hf", "Hf", "Rh", "Rh", "Rh", "Rh", "Rh", "Rh"], "cartesian_positions_angstrom": [[-7.761, 4.379, -15.472], [-11.898, 4.443, -15.488], [-3.643, 4.398, -15.432], [-11.745, 1.67, -15.081], [-3.982, 1.664, -14.94], [-7.734, 1.487, -14.763], [-1.484, 1.165, -14.447], [-9.869, 3.267, -14.037], [-1.375, 3.829, -14.122], [-5.7, 3.396, -13.942], [-9.907, 0.241, -13.072], [-5.81, 0.307, -13.029], [-3.275, 0.056, -12.784], [-12.454, 0.154, -12.757], [-7.808, 3.008, -12.643], [-12.027, 2.864, -12.588], [-3.246, 2.833, -12.304], [-6.338, 0.037, -10.888], [-9.552, 0.052, -10.901], [-1.688, 2.71, -10.734], [-4.658, 2.725, -10.688], [-11.245, 2.775, -10.652], [-0.004, 5.499, -10.658], [-7.946, 2.8, -10.598], [-3.176, 5.479, -10.625], [-7.954, 4.718, -10.102], [-1.582, 4.556, -10.075], [-9.606, 1.869, -10.094], [-6.295, 1.851, -10.076], [-11.139, 4.646, -10.074], [-4.782, 4.588, -10.077], [-0.095, 1.788, -9.996], [-3.163, 1.709, -9.837], [-7.965, 4.647, -8.162], [-9.571, 1.847, -8.152], [-6.36, 1.841, -8.138], [-11.134, 4.619, -8.126], [-4.798, 4.597, -8.118], [-1.586, 4.581, -8.098], [-0.016, 1.837, -8.074], [-3.184, 1.817, -7.967], [-7.97, 2.781, -7.521], [-11.156, 2.772, -7.48], [-12.748, 5.51, -7.454], [-9.558, 0.021, -7.464], [-6.372, 0.012, -7.46], [-4.799, 2.769, -7.432], [-3.185, 5.471, -7.418], [-1.58, 2.768, -7.401], [-9.56, 0.007, -5.523], [-11.154, 2.765, -5.529], [-6.379, 0.004, -5.52], [-7.971, 2.77, -5.556], [-3.19, -0.016, -5.487], [-4.791, 2.763, -5.498], [0.006, -0.004, -5.51], [-1.589, 2.76, -5.476], [-11.152, 4.602, -4.867], [0.013, 1.838, -4.861], [-7.971, 4.602, -4.87], [-9.559, 1.85, -4.874], [-4.79, 4.602, -4.853], [-6.388, 1.845, -4.867], [-1.586, 4.602, -4.849], [-3.192, 1.836, -4.86], [-11.16, 4.602, -2.917], [0.0, 1.841, -2.917], [-7.971, 4.602, -2.917], [-9.565, 1.841, -2.917], [-4.783, 4.602, -2.917], [-6.377, 1.841, -2.917], [-1.594, 4.602, -2.917], [-3.188, 1.841, -2.917], [-9.565, 0.0, -2.277], [-11.16, 2.761, -2.277], [-6.377, 0.0, -2.277], [-7.971, 2.761, -2.277], [-3.188, 0.0, -2.277], [-4.783, 2.761, -2.277], [0.0, 0.0, -2.277], [-1.594, 2.761, -2.277], [-9.565, 0.0, -0.32], [-11.16, 2.761, -0.32], [-6.377, 0.0, -0.32], [-7.971, 2.761, -0.32], [-3.188, 0.0, -0.32], [-4.783, 2.761, -0.32], [0.0, 0.0, -0.32], [-1.594, 2.761, -0.32], [-11.16, 4.602, 0.32], [0.0, 1.841, 0.32], [-7.971, 4.602, 0.32], [-9.565, 1.841, 0.32], [-4.783, 4.602, 0.32], [-6.377, 1.841, 0.32], [-1.594, 4.602, 0.32], [-3.188, 1.841, 0.32], [-11.16, 4.602, 2.277], [0.0, 1.841, 2.277], [-7.971, 4.602, 2.277], [-9.565, 1.841, 2.277], [-4.783, 4.602, 2.277], [-6.377, 1.841, 2.277], [-1.594, 4.602, 2.277], [-3.188, 1.841, 2.277], [-9.565, 0.0, 2.917], [-11.16, 2.761, 2.917], [-6.377, 0.0, 2.917], [-7.971, 2.761, 2.917], [-3.188, 0.0, 2.917], [-4.783, 2.761, 2.917], [0.0, 0.0, 2.917], [-1.594, 2.761, 2.917], [-9.568, -0.013, 4.868], [-11.169, 2.764, 4.874], [-6.371, -0.008, 4.874], [-7.969, 2.762, 4.872], [-3.189, 0.003, 4.882], [-4.773, 2.766, 4.89], [-0.009, -0.004, 4.878], [-1.604, 2.766, 4.896], [-11.168, 4.607, 5.506], [-0.006, 1.834, 5.498], [-7.968, 4.606, 5.5], [-9.57, 1.831, 5.46], [-4.775, 4.61, 5.52], [-6.371, 1.833, 5.482], [-1.603, 4.613, 5.521], [-3.189, 1.83, 5.532], [-9.571, 1.822, 7.399], [-12.767, 0.003, 8.143], [-6.374, 1.825, 7.434], [-1.612, 4.63, 7.505], [-4.77, 4.621, 7.501], [-7.971, 4.609, 7.469], [-12.76, 1.828, 7.461], [-3.194, -0.016, 8.21], [-7.985, 2.736, 7.997], [-11.174, 4.608, 7.478], [-9.573, 0.016, 8.083], [-11.144, 2.742, 8.022], [-6.374, 0.006, 8.118], [-3.192, 1.822, 7.522], [-4.811, 2.772, 8.057], [-1.58, 2.784, 8.06], [-8.007, 2.682, 9.918], [-11.113, 4.483, 10.622], [-11.11, 2.69, 9.954], [-4.838, 2.766, 10.0], [-1.568, 2.795, 10.0], [-9.57, -0.001, 10.077], [-3.188, 1.939, 10.522], [-6.396, 5.513, 10.12], [-8.011, 4.476, 10.557], [-6.399, 1.864, 10.724], [-0.003, 1.89, 10.667], [-9.555, 1.844, 10.84], [-12.75, 5.514, 10.167], [-3.204, -0.003, 10.346], [-4.922, 4.483, 10.933], [-1.498, 4.486, 11.02], [-7.697, 2.975, 12.639], [-11.754, 3.028, 12.677], [-3.386, 3.06, 12.72], [-11.886, 0.286, 13.045], [-3.336, 0.363, 12.917], [-7.598, 0.248, 13.071], [-5.447, 4.45, 13.834], [-1.261, 4.458, 13.775], [-9.738, 1.655, 13.983], [-9.736, 4.42, 14.044], [-5.497, 1.713, 14.005], [-1.224, 1.736, 13.997], [-7.612, 3.123, 15.192], [-3.362, 3.127, 15.236], [-11.849, 3.133, 15.21], [-7.61, 0.24, 15.624], [-11.839, 0.239, 15.604], [-3.371, 0.24, 15.546], [-9.739, 1.266, 16.773], [-1.221, 1.237, 16.689], [-5.486, 1.264, 16.746], [-9.735, 4.03, 16.846], [-1.219, 4.017, 16.768], [-5.492, 4.043, 16.769], [-7.63, 2.225, 17.971], [-11.884, 2.256, 17.949], [-3.312, 2.227, 17.909], [-7.618, 4.867, 18.466], [-11.877, 4.901, 18.443], [-3.326, 4.866, 18.347], [-9.789, 0.733, 19.42], [-1.227, 0.747, 19.364], [-5.455, 0.615, 19.382], [-9.806, 3.505, 19.621], [-1.168, 3.533, 19.634], [-5.473, 3.299, 19.421]]}, "structure_relaxed_in_r2scan": {"lattice_angstrom": [[0.0, 5.523, 0.0], [-12.754, 0.0, 0.0], [-4.085, -2.071, 36.076]], "species": ["Hf", "Hf", "Hf", "Rh", "Rh", "Rh", "Hf", "Rh", "Rh", "Rh", "Hf", "Hf", "Rh", "Rh", "Hf", "Hf", "Hf", "N", "N", "N", "N", "N", "N", "N", "N", "Ga", "Ga", "Ga", "Ga", "Ga", "Ga", "Ga", "Ga", "N", "N", "N", "N", "N", "N", "N", "N", "Ga", "Ga", "Ga", "Ga", "Ga", "Ga", "Ga", "Ga", "N", "N", "N", "N", "N", "N", "N", "N", "Ga", "Ga", "Ga", "Ga", "Ga", "Ga", "Ga", "Ga", "N", "N", "N", "N", "N", "N", "N", "N", "Ga", "Ga", "Ga", "Ga", "Ga", "Ga", "Ga", "Ga", "N", "N", "N", "N", "N", "N", "N", "N", "Ga", "Ga", "Ga", "Ga", "Ga", "Ga", "Ga", "Ga", "N", "N", "N", "N", "N", "N", "N", "N", "Ga", "Ga", "Ga", "Ga", "Ga", "Ga", "Ga", "Ga", "N", "N", "N", "N", "N", "N", "N", "N", "Ga", "Ga", "Ga", "Ga", "Ga", "Ga", "Ga", "Ga", "N", "Ga", "N", "N", "N", "N", "N", "Ga", "Ga", "N", "Ga", "Ga", "Ga", "N", "Ga", "Ga", "N", "Ga", "N", "N", "N", "N", "Ga", "N", "Ga", "Ga", "Ga", "Ga", "N", "N", "Ga", "Ga", "Rh", "Rh", "Rh", "Hf", "Hf", "Hf", "Rh", "Rh", "Rh", "Rh", "Rh", "Rh", "Hf", "Hf", "Hf", "Rh", "Rh", "Rh", "Hf", "Hf", "Hf", "Rh", "Rh", "Rh", "Rh", "Rh", "Rh", "Hf", "Hf", "Hf", "Rh", "Rh", "Rh", "Rh", "Rh", "Rh"], "cartesian_positions_angstrom": [[-7.793, 4.218, -15.511], [-11.888, 4.306, -15.514], [-3.58, 4.183, -15.455], [-11.758, 1.516, -15.158], [-4.044, 1.432, -14.928], [-7.732, 1.312, -14.803], [-1.514, 1.144, -14.464], [-9.868, 3.087, -14.051], [-1.336, 3.797, -14.068], [-5.722, 3.243, -13.997], [-9.917, 0.15, -13.131], [-5.791, 0.173, -13.066], [-3.225, 0.036, -12.667], [-12.468, 0.177, -12.725], [-7.808, 2.827, -12.673], [-11.987, 2.849, -12.602], [-3.312, 2.908, -12.354], [-6.324, 0.043, -10.893], [-9.562, 0.055, -10.915], [-1.706, 2.744, -10.72], [-4.65, 2.753, -10.657], [-11.262, 2.789, -10.642], [-0.006, 5.523, -10.638], [-7.948, 2.796, -10.622], [-3.171, 5.513, -10.566], [-7.954, 4.714, -10.154], [-1.579, 4.571, -10.055], [-9.618, 1.869, -10.121], [-6.286, 1.855, -10.097], [-11.141, 4.663, -10.083], [-4.781, 4.609, -10.058], [-0.113, 1.814, -10.005], [-3.157, 1.761, -9.843], [-7.966, 4.648, -8.18], [-9.573, 1.851, -8.155], [-6.362, 1.847, -8.138], [-11.134, 4.625, -8.116], [-4.801, 4.606, -8.09], [-1.586, 4.593, -8.069], [-0.02, 1.85, -8.066], [-3.185, 1.833, -7.956], [-7.972, 2.787, -7.54], [-11.156, 2.777, -7.49], [-12.744, 5.521, -7.456], [-9.553, 0.024, -7.479], [-6.384, 0.017, -7.469], [-4.802, 2.773, -7.434], [-3.187, 5.488, -7.419], [-1.583, 2.776, -7.395], [-9.558, 0.011, -5.523], [-11.153, 2.768, -5.526], [-6.383, 0.009, -5.516], [-7.972, 2.775, -5.559], [-3.191, -0.01, -5.479], [-4.794, 2.766, -5.491], [0.008, 0.001, -5.503], [-1.589, 2.763, -5.463], [-11.151, 4.606, -4.875], [0.014, 1.843, -4.866], [-7.973, 4.605, -4.878], [-9.559, 1.853, -4.883], [-4.793, 4.606, -4.861], [-6.392, 1.849, -4.874], [-1.586, 4.608, -4.855], [-3.194, 1.841, -4.864], [-11.16, 4.602, -2.917], [0.0, 1.841, -2.917], [-7.971, 4.602, -2.917], [-9.565, 1.841, -2.917], [-4.783, 4.602, -2.917], [-6.377, 1.841, -2.917], [-1.594, 4.602, -2.917], [-3.188, 1.841, -2.917], [-9.565, 0.0, -2.277], [-11.16, 2.761, -2.277], [-6.377, 0.0, -2.277], [-7.971, 2.761, -2.277], [-3.188, 0.0, -2.277], [-4.783, 2.761, -2.277], [0.0, 0.0, -2.277], [-1.594, 2.761, -2.277], [-9.565, 0.0, -0.32], [-11.16, 2.761, -0.32], [-6.377, 0.0, -0.32], [-7.971, 2.761, -0.32], [-3.188, 0.0, -0.32], [-4.783, 2.761, -0.32], [0.0, 0.0, -0.32], [-1.594, 2.761, -0.32], [-11.16, 4.602, 0.32], [0.0, 1.841, 0.32], [-7.971, 4.602, 0.32], [-9.565, 1.841, 0.32], [-4.783, 4.602, 0.32], [-6.377, 1.841, 0.32], [-1.594, 4.602, 0.32], [-3.188, 1.841, 0.32], [-11.16, 4.602, 2.277], [0.0, 1.841, 2.277], [-7.971, 4.602, 2.277], [-9.565, 1.841, 2.277], [-4.783, 4.602, 2.277], [-6.377, 1.841, 2.277], [-1.594, 4.602, 2.277], [-3.188, 1.841, 2.277], [-9.565, 0.0, 2.917], [-11.16, 2.761, 2.917], [-6.377, 0.0, 2.917], [-7.971, 2.761, 2.917], [-3.188, 0.0, 2.917], [-4.783, 2.761, 2.917], [0.0, 0.0, 2.917], [-1.594, 2.761, 2.917], [-9.574, -0.009, 4.863], [-11.175, 2.766, 4.867], [-6.376, -0.004, 4.87], [-7.974, 2.765, 4.866], [-3.196, 0.007, 4.875], [-4.781, 2.769, 4.887], [-0.016, -0.002, 4.872], [-1.611, 2.77, 4.89], [-11.175, 4.609, 5.508], [-0.014, 1.837, 5.5], [-7.974, 4.609, 5.505], [-9.575, 1.837, 5.467], [-4.779, 4.616, 5.528], [-6.379, 1.837, 5.494], [-1.614, 4.618, 5.528], [-3.198, 1.832, 5.54], [-9.582, 1.831, 7.399], [-12.778, 0.006, 8.143], [-6.392, 1.832, 7.438], [-1.627, 4.636, 7.498], [-4.779, 4.631, 7.498], [-7.98, 4.612, 7.463], [-12.768, 1.832, 7.449], [-3.206, -0.014, 8.247], [-8.0, 2.744, 8.026], [-11.184, 4.612, 7.469], [-9.581, 0.022, 8.088], [-11.159, 2.746, 8.036], [-6.384, 0.009, 8.13], [-3.206, 1.824, 7.518], [-4.823, 2.781, 8.073], [-1.592, 2.785, 8.066], [-8.036, 2.696, 9.942], [-11.122, 4.503, 10.604], [-11.13, 2.698, 9.958], [-4.861, 2.777, 9.997], [-1.576, 2.791, 9.986], [-9.586, 0.017, 10.054], [-3.209, 1.952, 10.529], [-6.414, 5.511, 10.103], [-8.037, 4.503, 10.576], [-6.409, 1.858, 10.721], [-0.03, 1.871, 10.681], [-9.582, 1.852, 10.872], [-12.762, 5.508, 10.13], [-3.217, -0.004, 10.358], [-4.978, 4.469, 11.006], [-1.478, 4.467, 11.036], [-7.621, 3.014, 12.603], [-11.724, 3.033, 12.613], [-3.303, 3.053, 12.707], [-11.821, 0.289, 13.022], [-3.281, 0.36, 12.844], [-7.55, 0.273, 13.053], [-5.405, 4.462, 13.708], [-1.184, 4.464, 13.716], [-9.681, 1.662, 13.928], [-9.686, 4.417, 13.992], [-5.44, 1.721, 14.017], [-1.164, 1.728, 13.984], [-7.587, 3.102, 15.154], [-3.306, 3.09, 15.208], [-11.782, 3.096, 15.163], [-7.573, 0.207, 15.591], [-11.766, 0.201, 15.564], [-3.336, 0.196, 15.47], [-9.682, 1.216, 16.755], [-1.178, 1.16, 16.63], [-5.441, 1.218, 16.705], [-9.68, 3.962, 16.829], [-1.166, 3.945, 16.692], [-5.454, 3.987, 16.69], [-7.562, 2.23, 17.941], [-11.846, 2.218, 17.895], [-3.264, 2.214, 17.853], [-7.557, 4.851, 18.429], [-11.843, 4.855, 18.376], [-3.298, 4.851, 18.266], [-9.746, 0.674, 19.36], [-1.196, 0.732, 19.3], [-5.416, 0.676, 19.352], [-9.76, 3.428, 19.576], [-1.147, 3.529, 19.539], [-5.405, 3.367, 19.4]]}}], "notes_on_the_results": {"notes": ["the search could add or remove atoms at the chemical potentials given, as if from a reservoir, and the interface energy includes what that gained; had the two crystals been their only source, with pure elements left over, the same cells would give 1.95 J/m², or less if those elements reacted in turn"]}, "run_times": ["structure search with the learned potential PET-MAD (197 atoms): 1,160 s on 16 vCPUs (AMD EPYC).", "r²SCAN relaxation in our DFT code (197 atoms): 572 s on 16 vCPUs (AMD EPYC).", "r²SCAN single point in our DFT code (197 atoms): 1,838 s on 16 vCPUs (AMD EPYC)."]}